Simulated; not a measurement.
{"formula": "Ca2VO4Br", "space_group": "Pbcm", "property": "refractive index and optical absorption", "method": {"name": "r²SCAN by independent particles, moved to HSE06's gap, without excitons, local fields, phonons or spin–orbit coupling", "program": "dft", "known_error": "In our tests on 54 crystals with direct gaps over 1.2 eV, it missed the refractive index measured below the gap by 3% on average, while Abbe numbers were about a quarter too high, and absorption near the edge was often only half the measured."}, "notes": ["The onsets share the error of HSE06's gap. In our tests on 35 oxides of early transition metals to which it gave over 4 eV, HSE06's gap was always wider than the measured one, mostly an edge of absorption, by 1.0 eV on average.", "The remaining notes are on the crystal's structure and ground state.", "In our tests on thirteen oxides of pentavalent V, the gap in r²SCAN was from 13% narrower than the measured one to 30% wider, and more often wider."], "values": {"refractive_index_at_long_wavelengths": 1.95, "electronic_permittivity": 3.79, "refractive_index_at_589_nm": 1.99, "refractive_index_at_589_nm_by_polarisation": {"along a": 2.02, "along b": 1.97, "along c": 1.98}, "birefringence_at_long_wavelengths": 0.048, "birefringence_at_589_nm": 0.052, "abbe_number": 29, "onset_of_direct_absorption_at_1_per_μm_eV": 4.32, "onset_above_band_gap_eV": 0.17, "onset_of_direct_absorption_at_10_per_μm_eV": 5.13, "direct_absorption_at_589_nm_per_μm": 0, "efficiency_of_an_ideal_solar_cell_0.5_μm_thick_by_direct_absorption_percent": 0.0}, "structure": {"cell": {"a": 6.253, "b": 7.169, "c": 11.229}, "sites": [["Ca", "4c", 0.1174, 0.25, 0], ["Ca", "4d", 0.3844, 0.5263, 0.25], ["V", "4c", 0.6196, 0.25, 0], ["O", "8e", 0.2165, 0.566, 0.0269], ["O", "8e", 0.4545, 0.2345, 0.6224], ["Br", "4d", 0.0523, 0.8533, 0.25]], "relaxed_in": "r²SCAN", "starting_structure": "a guess, made by putting other elements into another crystal's structure, and relaxing or resizing it with learned potentials"}, "ground_state": {"method": "r²SCAN", "program": "dft", "energy_above_hull_meV_per_atom": 0, "magnetic_order": "none"}, "notes_on_the_results": {"notes": ["Every transition is moved up by 0.96 eV, which makes the least direct gap 4.17 eV, as in HSE06. That is also its band gap, to within 0.02 eV.", "The transition across r²SCAN's least direct gap, at Γ, is weak: its Kane energy 2|p|²/m is 0.04 eV, as a mean over polarisations (0.11 along a, 0.00 along b and 0.00 along c). That is summed over the 2 transitions within about 0.03 eV of the lowest. The first transition at that point whose mean Kane energy is 1 eV or more lies 1.51 eV higher.", "Some polarisation reaches 1 per μm at 4.30 eV, and at 4.77 eV all of them do, a spread of 0.47 eV. By axis, it is first reached at 4.77 eV along a, 4.30 eV along b and 4.77 eV along c. In between, the strongest absorption falls back to 0.84 per μm, at 4.70 eV.", "Up to 11 eV, the mean ε₂, smoothed by 0.1 eV, has peaks of 3.4 at 5.7 eV and 6.9 at 8.8 eV."]}, "run_times": {"this_property": ["HSE06 single point with band energies (32 atoms, 12 k-points, bands at 6 k-points): 43 s on 16 vCPUs (Intel Xeon).", "r²SCAN single point with independent-particle optics (32 atoms, 36 k-points, 18-point k-mesh for the optics, 292 bands, k·p interpolation between the k-points): 4.3 min on 4 vCPUs (Intel Xeon).", "r²SCAN single point with independent-particle optics (32 atoms, 36 k-points, 1 k-point for the optics, 113 empty bands): 77 s on 4 vCPUs (Intel Xeon).", "Together these used 34 vCPU-minutes."]}}